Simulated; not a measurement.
{"formula": "AgGa2Sn", "space_group": "C2/c", "property": "Bader charges", "method": {"name": "r²SCAN, with Bader's analysis of the density", "program": "our DFT code", "known_error": "In our tests on over 100 crystals, our DFT code's and VASP's mean charges of an element differed by 0.01 e in the median, and by about 0.3 e at most, in perchlorates, where our DFT code's match a calculation with all the electrons."}, "notes": ["A Bader charge is not an oxidation state: in a salt it's usually smaller, and in an alloy it also counts how the atoms share the space.", "Our own script averages the atoms' charges, and gives any maximum of the density on a bond between two like atoms of a non-metal or metalloid to those atoms.", "Electrons between the atoms, as in an electride, count as an atom's unless the density has a maximum there.", "The values leave out spin–orbit coupling.", "The remaining notes are on the crystal's structure and ground state.", "r²SCAN puts grey tin, the reference for Sn, about 0.1 eV per atom too far below white tin, the metal (against the real difference in Mehl et al., arXiv:2010.07168). So a metal's formation energy can be about 0.1 eV too high for each Sn atom, as our fit to measured intermetallics also finds, with a wide scatter. That changes its energy above the hull only where elemental Sn is a competing phase."], "values": {"mean_charges_e": {"Ag": -0.29, "Ga": 0.05, "Sn": 0.18}, "mean_basin_volumes_Å3": {"Ag": 19.5, "Ga": 19.0, "Sn": 25.6}}, "structure": {"cell": {"a": 6.62, "b": 11.276, "c": 5.484, "beta": 125.67}, "sites": [["Ag", "4e", 0, 0.0123, 0.25], ["Ga", "8f", 0.0744, 0.2092, 0.0346], ["Sn", "4e", 0, 0.4261, 0.25]], "relaxed_in": "r²SCAN", "starting_structure": "a calculated one from the Alexandria database"}, "ground_state": {"method": "r²SCAN", "program": "our DFT code", "energy_above_hull_meV_per_atom": 130, "magnetic_order": "none"}, "run_times": {"this_property": ["Our DFT code, r²SCAN single point with Bader charges (8 atoms, 576 k-points): 15 s on 16 vCPUs (Intel Xeon)."]}}